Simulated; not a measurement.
{"formula": "Cr3O8", "space_group": "C2/m", "property": "refractive index and optical absorption", "method": {"name": "r²SCAN+U+rVV10 by independent particles, moved to HSE06's gap, without excitons, local fields, phonons or spin–orbit coupling", "program": "dft", "known_error": "We have no test on magnets, and in our tests on 54 other crystals with direct gaps over 1.2 eV, it missed the refractive index measured below the gap by 3% on average."}, "notes": ["The onsets share the error of HSE06's gap. In our tests on 44 magnetic insulators of 3d metals, HSE06 missed the measured gap, mostly an edge of absorption, by 0.7 eV on average, and was usually too wide.", "The remaining notes are on the crystal's structure and ground state.", "r²SCAN+U+rVV10 can choose the wrong magnetic order, or give one to a crystal that really has none."], "caution": "Some of these results are doubtful; see the notes after them.", "structure": {"cell": {"a": 8.709, "b": 5.363, "c": 5.848, "beta": 89.1}, "sites": [["Cr", "2a", 0, 0, 0], ["Cr", "4i", 0.3539, 0, 0.259], ["O", "4i", 0.2157, 0, 0.0717], ["O", "4i", 0.2902, 0, 0.5103], ["O", "8j", 0.035, 0.2451, 0.7798]], "relaxed_in": "r²SCAN+U+rVV10 (U = 1 eV on Cr)", "starting_structure": "a calculated one from the Materials Project"}, "values": {"refractive_index_at_long_wavelengths": 2.53, "electronic_permittivity": 6.39, "refractive_index_at_589_nm": 2.95, "refractive_index_at_589_nm_by_polarisation": {"at 21° from a": 2.49, "at 43° from c": 3.11, "at 37° from b": 3.2}, "birefringence_at_long_wavelengths": 0.326, "birefringence_at_589_nm": 0.713, "abbe_number": null, "onset_of_direct_absorption_at_1_per_μm_eV": 2.07, "onset_above_band_gap_eV": 0.01, "onset_of_direct_absorption_at_10_per_μm_eV": 2.62, "direct_absorption_at_589_nm_per_μm": 2.4, "efficiency_of_an_ideal_solar_cell_0.5_μm_thick_by_direct_absorption_percent": 20.6}, "ground_state": {"method": "r²SCAN+U+rVV10", "program": "dft", "energy_above_hull_meV_per_atom": 99, "magnetic_order": "antiferromagnetic"}, "notes_on_the_results": {"notes": ["Every transition is moved up by 1.14 eV, which makes the least direct gap 2.06 eV, as in HSE06. That is also its band gap, to within 0.02 eV.", "The transition across r²SCAN+U+rVV10's least direct gap is weak: its Kane energy 2|p|²/m is 0.02 eV, as a mean over polarisations. No transition at that point up to 3.0 eV higher has a mean Kane energy of 1 eV.", "Some polarisation reaches 1 per μm at 2.06 eV, and at 2.83 eV all of them do, a spread of 0.77 eV. The first polarisation lies at 41° from c and the last at 23° from a, 86° apart.", "Up to 9 eV, the mean ε₂, smoothed, has peaks of 5.6 at 2.8 eV, 8.0 at 4.2 eV and 7.3 at 5.3 eV.", "Light of 589 nm lies above the direct gap, so the index there is the real part of a complex one, which we haven't tested and which can change fast with the wavelength. The mean index rises by 0.4146 from 656 to 486 nm, for an Abbe number of 4.7, which doesn't count, since the crystal absorbs at or near those wavelengths.", "Sunlight (AM1.5G) offers 13.5 mA/cm² above the band gap of 2.05 eV, of which a film 500 nm thick on a mirror, with no reflection at its front, absorbs 12.8. With only the radiative loss of a perfect absorber with that gap, a film's efficiency would be 20.6%. That is as uncertain as the absorption near the edge.", "The shift exceeds the gap that it corrects, so the strength of the absorption near the edge is uncertain. Where that absorption is strong, the index is uncertain too, even at long wavelengths. In a magnet one shift for all transitions is crude, and those within an ion's own shell, which colour many such crystals, are missing. Its magnetic order, with its orbitals, has less symmetry than the given structure, and so adds to any difference between polarisations. Domains, or warmth, would average that part out. Local fields would lower the index and the absorption most for light polarised perpendicular to its layers. In our tests on four layered semiconductors, that index less the one within the layers was 0.2 to 0.6 too high, so a large birefringence may be half the real one, and a small one many times too small or of the wrong sign.", "The remaining notes are on the crystal's structure and ground state.", "The crystal's relaxation moved far from the starting structure.", "Another structure of this formula, one from Alexandria in space group Pnnm, lies 7 meV per atom below the crystal.", "In its magnetic order, a distortion shifts atoms by up to 0.01 Å, which is averaged out in the structure that is given.", "In our tests on oxides of tetravalent or pentavalent Cr, so narrow a gap in r²SCAN with a U was typically a quarter of HSE06's. So it may be several times too narrow, though the only one that we could set against measurement was too wide."]}, "run_times": {"this_property": ["HSE06 single point with band energies (22 atoms, 24 k-points, bands at 5 k-points, spin-polarised): 59 s on 16 vCPUs (AMD EPYC).", "r²SCAN+U+rVV10 single point with independent-particle optics, 2 runs (22 atoms, 160 k-points, spin-polarised): 96 s (1 k-point for the optics, 58 empty bands) and 31 min (92 empty bands) on 16 vCPUs (AMD EPYC).", "Together these used 8.9 vCPU-hours."]}}